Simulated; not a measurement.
{"film": "amorphous Ga–Zn oxide (Ga:Zn = 1:1)", "defect": "one H in an oxygen vacancy", "method": "Plane-wave PAW DFT in VASP 6.6.1, with the potentials In_d, Ga_d_GW, Zn, O and H, at 450 eV, in a periodic amorphous cell of about 72 metal atoms, made self-consistent at the one k-point (¼, ¼, ¼). Each run begins with a rough one in PBEsol, which in a charged cell gives a BRMIX warning, as it starts from neutral atoms. Every run is a single point at a structure that r²SCAN relaxed in our DFT code, in a cell that a learned potential had quenched. A defect's structure is a minimum from a search about one site. It needn't be the lowest there, nor its charge the stable one. The cell has one defect for about 100 O, and a uniform background cancels any charge. Its O are matched to the perfect film's by the least movement, which also names any vacant site, and a distance from the defect is from the nearest of that site and its H. r²SCAN and LAK are meta-GGAs, and HSE06 is a screened hybrid. A shift is a core electron's binding energy, as XPS sees it, less its element's mean in the perfect cell. An initial-state shift has no hole, and is that of the depth of r²SCAN's 1s level, for the metals too. A shift with the hole comes from the cost in total energy of taking an electron from one atom's O 1s, In 3d, Ga 2p or Zn 2p shell and out of the cell, while the valence electrons relax, without spin, and the atoms and the other core electrons are held. That cost less the 1s level's depth is set against its mean over eight O, or two atoms of that metal, drawn at random from the perfect cell, and the difference is added to the initial-state shift. A defect's cell is aligned with the perfect one on the levels of the half of the atoms that lie furthest from the defect. The atoms described are any hydroxyl's O, the nearest metal to any H on metal and, where electrons are trapped, the nearby metal or pair of metals whose spheres gain most s electrons in r²SCAN. Beside an H, those must also match the metals that hold the electrons in our DFT code. If that leaves no O or no metal, the most changed one is added, which is that within 4 Å whose 1s level the defect moves most, up or down. In, Ga and Zn count as bonded to O within 2.65, 2.35 and 2.5 Å, and to H within 2.45, 2.2 and 2.25, and H to O within 1.3.", "film's_making": "The film is modelled by 8 cubic, periodic and stoichiometric cells of 162 atoms, with no surface and no hydrogen of their own. A learned potential cooled each from a melt, at 10 K/ps from 1,900 to 700 K, at no pressure. r²SCAN relaxed the cells to zero pressure, though a cube keeps a shear stress of about 1 GPa, and aged them: it put a vacancy (neutral, and +2) or a proton at each O, or a hydride beside each metal atom, relaxed, undid that and relaxed again, and kept any form that was over 0.04 eV lower with no O–O or metal–metal bond. A wider search can still find lower ones. A sputtered or ALD film isn't made so, and its structure may differ.", "known_errors": "An initial-state shift can have the wrong sign beside a defect: in our first 450 or so defects, r²SCAN's hole added 0.4 to 1.0 eV at a hydroxyl, and took 0.3 to 1.0 eV from a metal with trapped electrons, 0.2 ± 0.1 from a hydride's metal and 0.1 ± 0.2 from an O beside a vacancy. Beside a charged defect that was alone, with no free carriers, the shifts would be roughly 0.2 eV higher for each positive charge and lower for each negative one, which can be 100% of them, and that isn't added. The few drawn atoms leave the zero of the shifts with a hole unsure by about 0.04 eV, or 8% of a shift of 0.5 eV. In five defects' cells, a cutoff of 600 eV or four k-points moved r²SCAN's shifts by at most 0.01 eV, or 2% of their mean size. Between gases, such shifts were within about 5% of those of PySCF with all electrons, though each metal had only two or three gases. No larger cell was tried, and no second code has repeated a film.", "lab_check": "Against hydroxyls' measured O 1s shifts in eight crystalline hydroxides and oxyhydroxides, r²SCAN's were 14% (0.16 eV) off on average, mostly too small, which passes our bar of 25%. LAK's and HSE06's were 12% off. In amorphous InGaZnO₄, ZnGa₂O₄ and ZnAl₂O₄, seven separations of O 1s from a metal's line, less the same in that metal's own oxide, were 92% (0.23 eV) off in r²SCAN, which misses that bar, though the sources themselves scatter by 0.1 to 0.3 eV. The shifts of metal–metal bonds in GaSe and InSe had the right sign and were 33% too small, but are too few for a test. No shift at a vacancy or a hydride was checked.", "series": "XPS shifts: single H atoms in oxygen vacancies in amorphous Ga–Zn oxide (Ga:Zn = 1:1)", "cell": {"name": "cell 1, site 151, from a later search", "atoms_with_no_defect": "Ga36 Zn36 O90", "side_Å": 12.61, "film's_density_g/cm³": 5.17}, "charge": "−1", "hydrogen_is": "H on metal", "metals_about_the_vacant_site_in_the_perfect_film": "Ga2Zn2", "atoms_within_4_Å_of_the_defect_or_described_below,_by_their_numbers_in_this_cell,_xyz_in_Å": "the vacant site: -2.10 0.20 -0.55; H 161: 0.00 0.00 0.00; Ga 29: -3.08 1.02 -1.20; Zn 56: -0.24 0.86 -1.35; Ga 15: -2.41 -1.34 -1.03; Zn 59: -0.55 -0.66 1.50; O 145: -1.81 2.01 -2.28; O 77: -3.51 2.19 0.17; O 132: -1.42 -2.12 0.33; Zn 45: -3.04 1.20 1.70; O 130: -1.06 1.50 1.94; O 139: 1.27 -0.78 2.26; O 106: 0.45 2.60 -0.79; O 100: 2.57 -1.04 -0.61; O 76: 0.41 -0.18 -2.85; Ga 21: 2.71 -0.48 1.17; O 107: -4.66 0.65 -2.09; Zn 36: 0.11 2.84 1.08; O 113: -1.65 -2.14 -2.57; Zn 70: 2.26 0.05 -2.26; O 151: -2.37 -0.81 2.52; O 119: -3.90 -2.38 -1.47; Zn 53: 2.48 2.49 -0.60; O 91: 3.28 1.25 0.81; Zn 60: -1.62 1.31 -4.08; Ga 18: 0.02 -1.95 -3.24; Ga 13: 2.39 -2.75 -1.20; Zn 66: -1.00 3.75 -1.70", "about_this_form": ["Its H is bonded as at charge +1, and metals nearby trap the two further electrons. Except in Ga-rich films with no In, such forms nearly always lie over their site's form at +1 in HSE06, even with the Fermi level at the conduction edge."], "atoms": [{"line": "O 1s of atom 106", "is": "the most changed O within 4 Å", "neighbours_(and_how_many_O_each_metal_has)": "Zn at 1.91 Å (4 O), Zn at 1.95 Å (3 O), Zn at 2.04 Å (4 O), Zn at 2.07 Å (4 O)", "from_the_defect_Å": 2.75, "in_the_perfect_film": "Zn at 1.84 Å (4 O), Zn at 1.85 Å (4 O), Zn at 1.94 Å (4 O)", "moved_from_there_Å": 0.84, "initial-state_shift_in_r²SCAN_eV": -0.51, "of_which_the_change_from_the_perfect_film_eV": 0.56, "shift_with_the_hole_eV": {"r²SCAN": -0.71, "LAK": -0.77, "HSE06": -0.77}}, {"line": "Zn 2p of atom 56", "is": "the nearest metal to an H on metal", "neighbours": "O at 1.94, 1.95 and 2.15 Å; H at 1.62 Å; nearest metal Zn at 2.78 Å", "from_the_defect_Å": 1.62, "in_the_perfect_film": "O at 1.84, 1.92, 2.03 and 2.18 Å; nearest metal Zn at 2.84 Å", "moved_from_there_Å": 0.17, "initial-state_shift_in_r²SCAN_eV": 0.36, "of_which_the_change_from_the_perfect_film_eV": 0.49, "shift_with_the_hole_eV": {"r²SCAN": -0.17, "LAK": -0.2, "HSE06": -0.22}}, {"line": "Ga 2p of atom 15", "is": "a metal with a share of the trapped electrons", "neighbours": "O at 1.85, 1.87 and 1.89 Å; nearest metal Ga at 2.46 Å", "from_the_defect_Å": 1.64, "in_the_perfect_film": "O at 1.83, 1.83, 1.84 and 1.85 Å; nearest metal Ga at 2.79 Å", "moved_from_there_Å": 0.29, "s_electrons_gained_in_r²SCAN": 0.08, "initial-state_shift_in_r²SCAN_eV": -0.29, "of_which_the_change_from_the_perfect_film_eV": -0.09, "shift_with_the_hole_eV": {"r²SCAN": -0.71, "LAK": -0.74, "HSE06": -0.75}}, {"line": "Ga 2p of atom 29", "is": "a metal with a share of the trapped electrons", "neighbours": "O at 1.85, 1.85 and 1.94 Å; nearest metal Ga at 2.46 Å", "from_the_defect_Å": 1.43, "in_the_perfect_film": "O at 1.81, 1.81, 1.89 and 1.89 Å; nearest metal Zn at 2.87 Å", "moved_from_there_Å": 0.52, "s_electrons_gained_in_r²SCAN": 0.07, "initial-state_shift_in_r²SCAN_eV": -0.07, "of_which_the_change_from_the_perfect_film_eV": -0.14, "shift_with_the_hole_eV": {"r²SCAN": -0.47, "LAK": -0.5, "HSE06": -0.49}}], "other_atoms_within_4_Å": {"columns": "the atom (and its neighbours), its distance from the defect in Å, its initial-state shift in r²SCAN, and the change in that from the perfect film, in eV", "rows": ["Zn 59 (4 O and 1 H, was 4 O) 1.73 0.08 -0.14", "O 145 (GaZn3) 2.51 0.39 -0.41", "O 77 (GaZn2) 2.54 -0.21 -0.08", "O 132 (Ga2Zn) 2.57 -0.35 -0.37", "Zn 45 (4 O) 2.64 0.45 0.09", "O 130 (GaZn3) 2.67 0.14 -0.06", "O 139 (GaZn2) 2.71 -0.33 -0.08", "O 100 (Ga2Zn) 2.84 0.12 0.07", "O 76 (GaZn2) 2.89 -0.50 -0.09", "Ga 21 (4 O) 2.99 -0.05 0.10", "O 107 (Ga2Zn) 3.02 -0.39 -0.40", "Zn 36 (4 O) 3.04 -0.09 0.24", "O 113 (Ga3) 3.12 -0.63 -0.18", "Zn 70 (4 O) 3.20 -0.53 0.21", "O 151 (GaZn3, was GaZn2) 3.25 0.07 0.23", "O 119 (Ga2Zn) 3.28 -0.75 -0.34", "Zn 53 (4 O) 3.57 -0.63 0.51", "O 91 (Ga2Zn) 3.60 -0.28 0.22", "Zn 60 (4 O) 3.73 -0.05 -0.10", "Ga 18 (4 O) 3.78 -0.34 -0.02", "Ga 13 (4 O) 3.83 0.09 0.06", "Zn 66 (4 O) 3.89 0.46 -0.08"]}, "initial-state_shifts_in_r²SCAN_of_the_cell's_89_O": {"mean_change_from_the_perfect_film_of_the_13_within_4_Å_eV": -0.07, "greatest_eV": {"here": 0.7, "at_the_same_sites_in_the_perfect_film": 0.8}, "number_over_+0.8_eV": {"here": 0, "at_the_same_sites_in_the_perfect_film": 1}}, "rough_addition_to_the_shifts_beside_the_defect_if_it_were_alone,_with_no_background_or_free_carriers,_as_a_point_charge_in_the_film's_calculated_static_permittivity_eV": -0.25, "mean_seconds_for_one_hole_on_16_vCPUs,_with_the_last_two_starting_from_r²SCAN's_orbitals": {"the start in PBEsol": 261, "r²SCAN": 318, "LAK": 342, "HSE06": 2804}, "run_times": ["r²SCAN ground state, with core levels and field gradients, in VASP, 2 runs (162 atoms): 700 to 800 s each on 16 vCPUs (AMD EPYC).", "single points with a core hole in r²SCAN, then LAK, then HSE06, in VASP, 4 runs (162 atoms): 2,970 to 4,267 s each on 16 vCPUs (AMD EPYC, Intel Xeon).", "LAK ground state, with core levels and field gradients, in VASP (162 atoms): 580 s on 16 vCPUs (AMD EPYC).", "HSE06 ground state, with core levels and field gradients, in VASP (162 atoms): 2,097 s on 16 vCPUs (AMD EPYC)."]}